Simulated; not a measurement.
{"formula": "CuMnPtS4", "space_group": "Imma", "property": "relaxed structure and formation energy", "method": {"name": "r²SCAN", "program": "dft", "known_error": "On magnetic metals in our tests, it missed measured formation enthalpies by 0.08 eV per atom and volumes by 2% on average. Its competing phases and elements may have used any of our builds. Put on one zero, their energies agreed within 0.13 meV per atom in nine of ten, but about one magnetic run in fifty ended in another state."}, "notes": ["A learned potential took the relaxation's first steps, and DFT finished it. No distortion of lower symmetry was looked for, except any that an order of spins or orbitals brings, so the crystal may be unstable against one.", "The values with spin–orbit coupling rest on a further run, with no atom moved and the spins started along c. All the others leave it out.", "The hull is built from a list of measured and predicted phases of these elements, in the same method. Most of those were relaxed by a learned potential and then loosely by DFT, which in a few left the potential's cell as it was.", "In our tests the cohesive energies of 22 transition metals missed by 0.4 eV per atom on average, and a compound carries its elements' errors in proportion.", "A label such as S1 counts that element's sites, in the structure's order.", "Our list of phases has no other structure of this formula, so none was compared.", "r²SCAN can give a metal moments that are too large, or that the real one lacks, and can choose the wrong order."], "caution": "Some of these results are doubtful; see the notes after them.", "values": {"formation_energy_eV_per_atom": -0.619, "energy_above_hull_meV_per_atom": 0, "cohesive_energy_eV_per_atom": 4.14, "band_gap_eV": 0.0, "states_at_fermi_level_per_eV_per_atom": 0.08, "unenhanced_sommerfeld_coefficient_mJ_per_K2_per_mol_of_atoms": 0.19, "density_g_per_cm3": 5.96, "volume_Å3_per_atom": 17.58, "magnetic_order": "antiferromagnetic", "kind_of_order_is_decided_in_this_method": true, "net_moment_μB_per_formula_unit": 0.0, "formation_energy_with_spin_orbit_eV_per_atom": -0.62, "band_gap_with_spin_orbit_eV": 0.0, "states_at_fermi_level_with_spin_orbit_per_eV_per_atom": 0.08, "dimensions_of_bonding": 3, "is_polar": false, "nearest_neighbours_Å": {"Cu–S": 2.27, "Mn–S": 2.38, "Pt–S": 2.39}, "neighbours": {"Cu": "4 S (2 at 2.27 and 2 at 2.30 Å) [CuS₄ tetrahedron, angles 101 to 112°]", "Mn": "6 S (4 at 2.38 and 2 at 2.55 Å) [MnS₆ octahedron, angles 85 to 95°]", "Pt": "6 S (2 at 2.39 and 4 at 2.40 Å) [PtS₆ octahedron, angles 85 to 95°]", "S1": "1 Cu at 2.27 Å, 2 Mn at 2.38 Å and 1 Pt at 2.39 Å", "S2": "1 Cu at 2.30 Å, 2 Pt at 2.40 Å and 1 Mn at 2.55 Å"}, "shortest_distances_of_other_pairs_Å": {"Mn–Mn": 3.4, "Pt–Pt": 3.54, "Mn–Pt": 3.54}, "lowest_mixture_of_other_formulas": [{"formula": "CuMn2S4", "space_group": "Fd-3m", "share_of_atoms": 0.5, "formation_energy_eV_per_atom": -0.788, "structure_is_by_analogy": true}, {"formula": "CuPt2S4", "space_group": "P2/m", "share_of_atoms": 0.5, "formation_energy_eV_per_atom": -0.44, "structure_is_from": "the Materials Project"}], "energy_above_that_mixture_meV_per_atom": -4}, "structure": {"cell": {"a": 6.792, "b": 7.082, "c": 10.235}, "sites": [["Cu", "4e", 0, 0.25, 0.6423], ["Mn", "4c", 0.25, 0.25, 0.25], ["Pt", "4a", 0, 0, 0], ["S", "8h", 0, 0.0152, 0.2336], ["S", "8i", 0.2391, 0.25, 0.0008]], "relaxed_in": "r²SCAN", "before_relaxation": {"source": "a calculated one from the Alexandria database", "space_group": "Imma", "cell": {"a": 6.803, "b": 7.125, "c": 9.887}, "sites": [["Cu", "4e", 0, 0.25, 0.6318], ["Mn", "4c", 0.25, 0.25, 0.25], ["Pt", "4a", 0, 0, 0], ["S", "8h", 0, 0.0239, 0.2438], ["S", "8i", 0.2369, 0.25, 0.0154]]}}, "notes_on_the_results": {"notes": ["The states at the Fermi level are averaged over about 0.1 eV. Its bands overlap so little that this average may be what gives it most of them, so they and the Sommerfeld coefficient are only rough.", "Through its 4 S, Cu shares corners with 6 Mn and 6 Pt. Through its 6 S, Mn shares edges with 2 Mn and 4 Pt, and corners with 6 Cu. Through its 6 S, Pt shares edges with 4 Mn and 2 Pt, and corners with 6 Cu.", "The formation energy is relative to fcc Cu, antiferromagnetic δ-Mn (lower in r²SCAN than its usual form), fcc Pt and orthorhombic S₈.", "It has no gap, as the valence and conduction bands overlap, by at least 0.14 eV.", "With spin–orbit coupling it has no gap, as the valence and conduction bands overlap by at least 0.14 eV. Without it there is none, as they overlap by at least 0.14 eV. The two overlaps come from different k-points, so a change in them needn't all be the coupling's.", "Its bands, in r²SCAN, touch or overlap only slightly, and that functional can close a real gap."]}, "run_times": {"relaxation_and_ground_state": ["The learned potential PET-OMat, first guess at the structure, which DFT may not use (14 atoms): 9 s on 4 vCPUs (AMD EPYC).", "r²SCAN single point, 2 runs (14 atoms): 13 s (192 k-points, light settings) and 15 s (48 k-points, spin-polarised) on 4 vCPUs (AMD EPYC).", "r²SCAN single point, 26 runs (spin-polarised): from 8 s (14 atoms, 200 k-points, light settings) to 37 s (28 atoms, 96 k-points, light settings) on 16 vCPUs (AMD EPYC), summing to 8.7 min.", "r²SCAN relaxation, 6 runs: from 13 s (14 atoms, 192 k-points, 7 steps) to 2.1 min (28 atoms, 96 k-points, spin-polarised, 8 steps) on 16 vCPUs (AMD EPYC), summing to 4.0 min.", "r²SCAN single point with band energies, 2 runs (14 atoms, 384 k-points, spin-polarised): 23 s (bands at 21 k-points) and 44 s (bands at 282 k-points) on 16 vCPUs (AMD EPYC).", "r²SCAN single point with density of states (14 atoms, 75 k-points, 600-point k-mesh for the density of states, spin-polarised): 33 s on 16 vCPUs (AMD EPYC).", "r²SCAN+SOC single point with density of states (14 atoms, 75 k-points, 600-point k-mesh for the density of states): 2.8 min on 16 vCPUs (AMD EPYC).", "r²SCAN+SOC single point with band energies (14 atoms, 75 k-points, bands at 17 k-points): 20 s on 16 vCPUs (AMD EPYC).", "Together these used 4.7 vCPU-hours."]}}